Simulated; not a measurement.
{"formula": "RbK3Br4", "space_group": "Cmmm", "property": "orbital make-up of the electronic states", "method": {"name": "r²SCAN+rVV10, with Löwdin's projections of the states", "program": "our DFT code", "known_error": "In our tests on 61 crystals, our DFT code and VASP agreed within 0.05 eV on a centre and 1 point on a share nine times in ten, but another choice of orbitals often changes a share by 10 to 60% of itself, and typically moves a centre by 0.1 eV, or by 0.3 for an early metal's d and 0.7 for a metal's p."}, "notes": ["Our DFT code projects the states on free atoms' orbitals, made orthogonal by Löwdin's method, and our own script averages over energy, so counts and shares are approximate.", "A shell's centre is the mean energy of the middle 80% of its filled states, over all its element's atoms, and its marks are the means around their 10% and 90% points. Its count includes its share of the bonds, so a formally empty shell has one too.", "Energies are from the valence-band top, and states are counted down to −17 eV. A shell may have gaps between its marks, so its centre is a mean and needn't be a level. Weight in a distant band can pull a mark far out, and the centre too.", "The shares of the highest filled and the lowest empty state are means over any states that are degenerate with them. Those within 0.3 eV can differ, since a flatter band nearby can outweigh that state.", "These states are calculated without spin–orbit coupling, which would split Br 4p and Rb 4p.", "The remaining notes are on the crystal's structure and ground state.", "The gap of a halide in r²SCAN+rVV10 is typically 25 to 35% too narrow, by our tests."], "caution": "Some of these results are doubtful; see the notes after them.", "values": {"filled_shells": {"Rb 4p": {"electrons_per_atom": 6.0, "centre_eV": -8.65, "lower_mark_eV": -8.7, "upper_mark_eV": -8.6}, "K 3p": {"electrons_per_atom": 6.0, "centre_eV": -11.46, "lower_mark_eV": -11.7, "upper_mark_eV": -11.3}, "Br 4p": {"electrons_per_atom": 5.8, "centre_eV": -0.47, "lower_mark_eV": -0.9, "upper_mark_eV": -0.2}}, "shares_within_0.3_eV_of_the_valence_band_top_percent": {"Br 4p": 98, "the rest": 2}, "shares_within_0.3_eV_of_the_conduction_band_bottom_percent": {"Br 4p": 2, "the rest": 98}, "shares_of_the_highest_filled_state_percent": {"Br 4p": 99, "the rest": 1}, "shares_of_the_lowest_empty_state_percent": {"the rest": 100}}, "structure": {"cell": {"a": 9.369, "b": 13.241, "c": 4.678}, "sites": [["Rb", "2a", 0, 0, 0], ["K", "2b", 0.5, 0, 0], ["K", "4f", 0.25, 0.25, 0.5], ["Br", "4h", 0.2587, 0, 0.5], ["Br", "4i", 0, 0.2543, 0]], "relaxed_in": "r²SCAN+rVV10", "starting_structure": "a calculated one from the Alexandria database"}, "ground_state": {"method": "r²SCAN+rVV10", "program": "our DFT code", "energy_above_hull_meV_per_atom": 4, "magnetic_order": "none"}, "notes_on_the_results": {"notes": ["The highest energy at which Rb 4p holds most of the states is −8.59 eV, and the next band begins 7.35 eV above that. The highest energy at which K 3p holds most of the states is −11.19 eV, and the next band begins 2.50 eV above that.", "The rest of the states lies in shells that aren't named, such as most elements' outer s, or in no orbital, as between the atoms. At the conduction-band bottom it is so large that the named shells are a poor description. Most metals' empty p shells aren't projected on, so their neighbours' counts and shares take in part of that weight."]}, "run_times": {"this_property": ["Our DFT code, r²SCAN+rVV10 single point with density of states (8 atoms, 96 k-points, 768-point k-mesh for the density of states): 22 s on 16 vCPUs (Intel Xeon)."]}}